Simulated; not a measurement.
{"material": "amorphous Si₆₃Zn₁₉Ti₁₈ oxide", "nominal_atomic_percent": {"O": 64.41, "Si": 22.42, "Ti": 6.41, "Zn": 6.76}, "how_its_cells_were_made": "The learned potential PET-MAD-S 1.6 cooled 6 melts of about 100 atoms (starting temperature 3800 to 4200 K) at 84 to 91 K/ps, with its pressure corrected to DFT's, to 45% of their starting temperature, and then to 300 K in a few ps. VASP, in r²SCAN+rVV10 without spin, then relaxed each glass's atoms and volume at 0 K. Springs kept the hot anions from pairing. So fast a quench leaves more disorder than a real glass has, and the composition may really crystallise or unmix.", "cell": "Number 3 of 6. One cell's values scatter about the glass's.", "atoms_in_the_cell": {"O": 65, "Si": 23, "Ti": 6, "Zn": 7}, "structure": {"method": "A learned potential's quench, last relaxed in r²SCAN+rVV10 by our DFT code.", "cubic_cell_side_angstrom": 11.305, "positions_angstrom": {"O": [[6.36, 6.51, 7.77], [7.14, 10.1, 5.52], [6.87, 2.47, 10.13], [9.18, 2.67, 10.8], [1.34, 3.54, 3.83], [10.98, 4.17, 0.91], [1.2, 6.59, 10.61], [7.34, 9.36, 9.89], [8.46, 4.74, 1.3], [7.88, 0.02, 8.29], [10.16, 4.45, 3.39], [0.54, 8.85, 1.94], [9.53, 2.46, 7.69], [10.92, 7.13, 8.63], [10.63, 2.7, 5.29], [8.48, 6.87, 9.63], [3.15, 1.51, 11.12], [3.52, 7.92, 7.54], [3.74, 6.58, 0.18], [8.0, 2.64, 5.43], [10.33, 6.57, 1.78], [2.56, 6.52, 5.18], [5.97, 9.51, 7.87], [2.83, 8.95, 0.69], [5.6, 0.24, 9.69], [2.58, 10.34, 2.8], [1.69, 8.73, 9.21], [0.49, 7.69, 6.34], [1.67, 6.38, 1.83], [3.41, 2.0, 7.69], [8.38, 8.51, 7.35], [7.93, 7.97, 0.84], [4.8, 3.65, 9.02], [3.81, 10.57, 5.27], [10.24, 4.79, 9.48], [5.73, 0.97, 2.79], [1.18, 10.18, 5.04], [10.83, 8.74, 10.69], [8.97, 5.81, 7.31], [7.26, 4.13, 8.21], [5.55, 2.76, 6.45], [6.6, 4.82, 10.76], [5.37, 8.4, 1.12], [5.15, 7.5, 5.41], [8.17, 11.19, 3.35], [3.91, 4.76, 6.86], [5.63, 3.13, 1.23], [6.0, 3.36, 3.88], [10.48, 9.96, 7.14], [3.68, 2.75, 2.82], [4.3, 8.65, 9.93], [9.41, 9.29, 4.76], [0.34, 7.27, 3.92], [2.42, 4.36, 0.14], [7.13, 8.81, 3.18], [2.28, 1.14, 4.32], [1.45, 1.88, 1.84], [0.26, 5.17, 5.52], [7.86, 1.73, 1.55], [9.27, 0.53, 5.9], [0.61, 1.98, 10.58], [3.27, 10.55, 8.32], [6.96, 10.49, 1.19], [1.28, 11.01, 0.53], [6.92, 4.96, 5.73]], "Si": [[2.16, 2.32, 3.2], [6.58, 10.55, 9.01], [6.32, 3.87, 9.49], [7.4, 5.4, 7.2], [1.76, 9.81, 1.49], [6.6, 3.4, 5.38], [1.62, 1.28, 0.34], [9.98, 4.99, 1.89], [0.97, 6.6, 5.26], [7.98, 9.8, 4.16], [9.69, 6.11, 8.75], [0.49, 7.83, 9.81], [4.34, 3.33, 7.44], [9.37, 2.12, 6.14], [11.24, 3.95, 4.51], [2.25, 5.93, 0.35], [5.28, 2.53, 2.71], [4.1, 8.16, 0.15], [6.83, 8.9, 1.57], [2.48, 10.82, 4.33], [0.41, 7.28, 2.3], [3.2, 8.97, 8.72], [7.17, 0.44, 2.21]], "Ti": [[3.98, 6.62, 6.33], [7.16, 8.04, 8.42], [11.09, 9.2, 5.66], [10.79, 3.43, 10.6], [8.71, 10.4, 6.8], [7.58, 3.16, 0.49]], "Zn": [[8.41, 1.84, 9.01], [3.45, 0.38, 6.76], [5.35, 9.33, 5.87], [3.9, 3.3, 0.29], [3.81, 0.76, 9.49], [9.03, 8.75, 10.71], [7.73, 6.23, 0.1]]}}, "density": {"method": "The volume that VASP's r²SCAN+rVV10 gave after the learned potential's quench.", "known_error": "It was 4% from the measured density (root mean square) in 45 oxide glasses and dense films.", "g_per_cm3": 2.79}, "thermal_conductivity": {"method": "Calculated by the harmonic theory of Allen and Feldman, in r²SCAN+rVV10 without spin, by our plane-wave PAW DFT code. That relaxed the cell's atoms again at its volume, to 0.003 eV/Å, and found its force constants by perturbation theory, at 500 eV and Γ. They were interpolated to 4×4×4 wavevectors, with the long-ranged forces of the Born charges. A mode's diffusivity sums its couplings to the others by the heat flux, and we gave that sum's delta function a Gaussian's standard deviation of 1.4 meV, which is four spacings of the lower half of the modes. The modes have Bose–Einstein statistics, and the structure is frozen at every temperature. Anharmonicity, the long free paths of sound waves, any electrons' heat and a film's interfaces are left out.", "known_error": "It usually reads low, and it failed its check on films. For about 55 bulk oxide glasses at room temperature, it gave a median 0.8 of the measured value, and 0.65 to 1.1 for eight in ten. About a quarter of those were measured as diffusivities, which we multiplied by our own heat capacities. For 19 oxide and nitride films the median was 0.8 too, but that range was 0.5 to 1.6, and it predicted the changes between one laboratory's films no better than assuming none. In–Zn and In–Ga–Zn oxides read 0.45 to 0.75, and no oxide of Hf or Zr could be checked. Other temperatures are nearly unchecked, and the cold values can be much lower still, as Si₃N₄'s was at 100 K.", "at_300_k_w_per_m_k": 0.725, "along_x_y_and_z_at_300_k_w_per_m_k": [0.694, 0.787, 0.695], "by_temperature_w_per_m_k": {"100 K": 0.394, "150 K": 0.524, "200 K": 0.613, "250 K": 0.677, "300 K": 0.725, "400 K": 0.792, "500 K": 0.834, "600 K": 0.862}}, "dielectric_response": {"method": "Perturbation theory in r²SCAN+rVV10 by our DFT code, on a shifted 2×2×2 mesh, with the ions' part from the harmonic modes at Γ. One soft mode can dominate that part in a cell.", "known_error": "These weren't themselves checked against measurements. In 356 oxide cells both constants were a median 2% above those of a method in VASP, whose static constant erred by about 25% against measured oxides. That one was 1.6 to 1.8 times too high for five of nine films with much La or Zr, and only 0.4 to 0.6 of the four highest measured constants, those of Nb₂O₅, SrTa₂O₆, LaLuO₃ and a bismuth borate.", "electronic_dielectric_constant": 2.64, "static_dielectric_constant": 6.5, "mean_born_charges_e": {"O": -1.77, "Si": 3.36, "Ti": 3.97, "Zn": 2.0}}, "run_times": ["r²SCAN+rVV10 relaxation, perturbation theory with a field and Allen–Feldman sums in our DFT code (101 atoms): 537 s on 16 vCPUs (AMD EPYC)."]}